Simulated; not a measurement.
{"formula": "C19H18O2", "space_group": "P2_1", "property": "orbital make-up of the electronic states", "method": {"name": "r²SCAN+rVV10, with Löwdin's projections of the states", "program": "our DFT code", "known_error": "In our tests on 61 crystals, our DFT code and VASP agreed within 0.05 eV on a centre and 1 point on a share nine times in ten, but another choice of orbitals often changes a share by 10 to 60% of itself, and typically moves a centre by 0.1 eV, or by 0.3 for an early metal's d and 0.7 for a metal's p."}, "notes": ["Our DFT code projects the states on free atoms' orbitals, made orthogonal by Löwdin's method, and our own script averages over energy, so counts and shares are approximate.", "A shell's centre is the mean energy of the middle 80% of its filled states, over all its element's atoms, and its marks are the means around their 10% and 90% points. Its count includes its share of the bonds, so a formally empty shell has one too.", "What a shell has below the lowest energy that is counted, as in the 2s bands of N, O and F, is left out, so its count can be short.", "Energies are from the valence-band top, and states are counted down to −12 eV. A shell may have gaps between its marks, so its centre is a mean and needn't be a level. Weight in a distant band can pull a mark far out, and the centre too.", "The shares of the highest filled and the lowest empty state are means over any states that are degenerate with them. Those within 0.3 eV can differ, since a flatter band nearby can outweigh that state.", "The rest of the states lies in shells that aren't named, such as most elements' outer s, or in no orbital, as between the atoms.", "The remaining notes are on the crystal's structure and ground state.", "In a crystal of molecules, the gap in r²SCAN+rVV10 was typically 35 to 45% narrower than by G₀W₀ in our tests."], "values": {"filled_shells": {"C 2p": {"electrons_per_atom": 2.8, "centre_eV": -4.22, "lower_mark_eV": -8.7, "upper_mark_eV": -0.5}, "H 1s": {"electrons_per_atom": 0.7, "centre_eV": -5.07, "lower_mark_eV": -9.0, "upper_mark_eV": -2.4}, "O 2p": {"electrons_per_atom": 4.6, "centre_eV": -3.25, "lower_mark_eV": -6.6, "upper_mark_eV": -0.1}}, "shares_within_0.3_eV_of_the_valence_band_top_percent": {"C 2p": 67, "O 2p": 30, "H 1s": 1, "the rest": 2}, "shares_within_0.3_eV_of_the_conduction_band_bottom_percent": {"C 2p": 68, "O 2p": 25, "H 1s": 3, "the rest": 4}, "shares_of_the_highest_filled_state_percent": {"C 2p": 49, "O 2p": 49, "H 1s": 1, "the rest": 2}, "shares_of_the_lowest_empty_state_percent": {"C 2p": 70, "O 2p": 23, "H 1s": 3, "the rest": 5}}, "structure": {"cell": {"a": 9.501, "b": 7.657, "c": 10.7, "beta": 111.79}, "sites": [["C", "2a", 0.0134, -0.0204, 0.3781], ["C", "2a", 0.0027, 0.5046, 0.4997], ["C", "2a", 0.0783, 0.1766, 0.0755], ["C", "2a", 0.1028, 0.4011, 0.7284], ["C", "2a", 0.1358, 0.4522, 0.4827], ["C", "2a", 0.1455, 0.4794, 0.349], ["C", "2a", 0.2157, 0.2209, 0.16], ["C", "2a", 0.236, 0.3505, 0.713], ["C", "2a", 0.2529, 0.3763, 0.5909], ["C", "2a", 0.2764, 0.4039, 0.188], ["C", "2a", 0.2986, 0.4502, 0.3347], ["C", "2a", 0.3137, 0.9309, 0.8961], ["C", "2a", 0.3124, 0.8465, 0.7805], ["C", "2a", 0.3402, 0.7754, 0.2937], ["C", "2a", 0.3894, 0.6174, 0.3821], ["C", "2a", 0.4224, 0.4166, 0.162], ["C", "2a", 0.4223, 0.5, 0.0463], ["C", "2a", 0.4467, 0.0074, 0.9827], ["C", "2a", 0.4433, 0.8396, 0.7513], ["H", "2a", -0.0043, 0.2733, 0.0192], ["H", "2a", 0.0863, 0.0649, 0.5842], ["H", "2a", 0.0432, 0.0412, 0.0594], ["H", "2a", 0.0897, 0.3772, 0.8233], ["H", "2a", 0.1163, 0.0218, 0.3655], ["H", "2a", 0.1932, 0.4938, 0.1209], ["H", "2a", 0.2103, 0.9401, 0.9163], ["H", "2a", 0.217, 0.7784, 0.2427], ["H", "2a", 0.209, 0.786, 0.7126], ["H", "2a", 0.2949, 0.12, 0.2156], ["H", "2a", 0.3256, 0.2885, 0.7958], ["H", "2a", 0.3558, 0.3335, 0.5794], ["H", "2a", 0.3191, 0.5606, 0.9781], ["H", "2a", 0.3618, 0.3469, 0.4021], ["H", "2a", 0.382, 0.8926, 0.3538], ["H", "2a", 0.3885, 0.7684, 0.2154], ["H", "2a", 0.4493, 0.0752, 0.0725], ["H", "2a", 0.441, 0.7729, 0.6611], ["O", "2a", 0.0374, 0.5314, 0.2531], ["O", "2a", 0.4965, 0.621, 0.4891]], "relaxed_in": "r²SCAN+rVV10", "starting_structure": "a measured one from the Crystallography Open Database"}, "ground_state": {"method": "r²SCAN+rVV10", "program": "our DFT code", "energy_above_hull_meV_per_atom": 187, "magnetic_order": "none"}, "notes_on_the_results": {"notes": ["The remaining notes are on the crystal's structure and ground state.", "Its volume ends 7% smaller than in the measured structure from which it began. The calculation leaves out thermal and zero-point expansion."]}, "run_times": {"this_property": ["Our DFT code, r²SCAN+rVV10 single point with density of states (78 atoms, 36 k-points, 336-point k-mesh for the density of states): 8.4 min on 16 vCPUs (Intel Xeon)."]}}